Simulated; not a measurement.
{"series": "Ions by the loss of Me from MMe2(OH)2, in the gas", "what_changes": "the central atom, M", "about": "These values are gathered from the members' own records, and the series may have further members that aren't given here. A pair of members is compared in the methods that have both. The methods disagree on it if two put it in opposite orders, each by more than any stated margin, and it's otherwise too close to tell if one is within that margin. Signs are counted likewise. A percentage is null where the mean size is within the margin. Agreement between methods doesn't show that they're right.", "quantities": [{"quantity": "the threshold at 0 K of dissociative attachment, with the electron on what is lost, in eV", "methods_and_checks": ["A threshold is the least energy that an electron has to bring for the parts at rest, with no barrier or resonance calculated, and a negative one means that the step gives out energy. Single points in PySCF, in a triple-zeta basis with diffuse functions (quadruple zeta for CCSD(T)), on ωB97X-D3(BJ) structures, with a shared spin–orbit shift and, unless the value is vertical, zero-point energy. A member may never have been made. Each ion has the lowest form that any start reached. Other isomers weren't searched for, and may lie lower. Thresholds of attachment aren't checked against measurements."], "members": [{"member": "e⁻ + SiMe2(OH)2 → SiMe(OH)2 + CH3⁻", "ωB97M-V": 4.07, "PBE0-D3(BJ)": 3.97, "r²SCAN-D4": 3.85, "B2GP-PLYP-D3(BJ)": 4.01, "CCSD(T)": 4.01}, {"member": "e⁻ + GeMe2(OH)2 → GeMe(OH)2 + CH3⁻", "ωB97M-V": 3.36, "PBE0-D3(BJ)": 3.39, "r²SCAN-D4": 3.25, "B2GP-PLYP-D3(BJ)": 3.44, "CCSD(T)": 3.44}, {"member": "e⁻ + SnMe2(OH)2 → SnMe(OH)2 + CH3⁻", "ωB97M-V": 2.85, "PBE0-D3(BJ)": 2.87, "r²SCAN-D4": 2.7, "B2GP-PLYP-D3(BJ)": 2.88, "CCSD(T)": 2.9}], "agreement": {"margin": 0.05, "all methods": {"on_each_member's_sign": {"agree": 3, "disagree": 0}, "on_each_pair's_order": {"agree": 3, "disagree": 0}}, "PBE0-D3(BJ) against ωB97M-V": {"on_each_member's_sign": {"agree": 3, "disagree": 0}, "on_each_pair's_order": {"agree": 3, "disagree": 0}, "mean_difference": -0.0167, "mean_absolute_difference_as_percent_of_the_mean_size": 1.5, "mean_absolute_difference_in_changes_between_members_as_percent_of_their_mean_size": 10.7}, "r²SCAN-D4 against ωB97M-V": {"on_each_member's_sign": {"agree": 3, "disagree": 0}, "on_each_pair's_order": {"agree": 3, "disagree": 0}, "mean_difference": -0.16, "mean_absolute_difference_as_percent_of_the_mean_size": 4.7, "mean_absolute_difference_in_changes_between_members_as_percent_of_their_mean_size": 9.0}, "B2GP-PLYP-D3(BJ) against ωB97M-V": {"on_each_member's_sign": {"agree": 3, "disagree": 0}, "on_each_pair's_order": {"agree": 3, "disagree": 0}, "mean_difference": 0.0167, "mean_absolute_difference_as_percent_of_the_mean_size": 1.7, "mean_absolute_difference_in_changes_between_members_as_percent_of_their_mean_size": 11.5}, "CCSD(T) against ωB97M-V": {"on_each_member's_sign": {"agree": 3, "disagree": 0}, "on_each_pair's_order": {"agree": 3, "disagree": 0}, "mean_difference": 0.0233, "mean_absolute_difference_as_percent_of_the_mean_size": 1.8, "mean_absolute_difference_in_changes_between_members_as_percent_of_their_mean_size": 11.5}}}, {"quantity": "the threshold at 0 K of dissociative ionisation, in eV", "methods_and_checks": ["A threshold is the least energy that an electron has to bring for the parts at rest, with no barrier or resonance calculated, and a negative one means that the step gives out energy. Single points in PySCF, in a triple-zeta basis with diffuse functions (quadruple zeta for CCSD(T)), on ωB97X-D3(BJ) structures, with a shared spin–orbit shift and, unless the value is vertical, zero-point energy. A member may never have been made. Each ion has the lowest form that any start reached. Other isomers weren't searched for, and may lie lower. The check that follows covers only the members that are marked as within it. On 16 measured thresholds of dissociative ionisation (of halomethanes, three hydrides and three carbonyls), ωB97M-V is off by a mean of 0.25 eV (2.1%), which passes the limit of 3% that was set beforehand, as do its trends."], "members": [{"member": "e⁻ + SiMe2(OH)2 → SiMe(OH)2⁺ + CH3 + 2 e⁻", "ωB97M-V": 10.31, "PBE0-D3(BJ)": 10.29, "r²SCAN-D4": 10.16, "B2GP-PLYP-D3(BJ)": 10.24, "CCSD(T)": 10.39}, {"member": "e⁻ + GeMe2(OH)2 → GeMe(OH)2⁺ + CH3 + 2 e⁻", "ωB97M-V": 10.33, "PBE0-D3(BJ)": 10.26, "r²SCAN-D4": 10.15, "B2GP-PLYP-D3(BJ)": 10.28, "CCSD(T)": 10.4}, {"member": "e⁻ + SnMe2(OH)2 → SnMe(OH)2⁺ + CH3 + 2 e⁻", "ωB97M-V": 10.12, "PBE0-D3(BJ)": 10.01, "r²SCAN-D4": 9.87, "B2GP-PLYP-D3(BJ)": 10.03, "CCSD(T)": 10.16}], "agreement": {"margin": 0.05, "all methods": {"on_each_member's_sign": {"agree": 3, "disagree": 0}, "on_each_pair's_order": {"agree": 2, "disagree": 0, "too_close_to_tell": 1}}, "PBE0-D3(BJ) against ωB97M-V": {"on_each_member's_sign": {"agree": 3, "disagree": 0}, "on_each_pair's_order": {"agree": 2, "disagree": 0, "too_close_to_tell": 1}, "mean_difference": -0.0667, "mean_absolute_difference_as_percent_of_the_mean_size": 0.7, "mean_absolute_difference_in_changes_between_members_as_percent_of_their_mean_size": 42.9}, "r²SCAN-D4 against ωB97M-V": {"on_each_member's_sign": {"agree": 3, "disagree": 0}, "on_each_pair's_order": {"agree": 2, "disagree": 0, "too_close_to_tell": 1}, "mean_difference": -0.193, "mean_absolute_difference_as_percent_of_the_mean_size": 1.9, "mean_absolute_difference_in_changes_between_members_as_percent_of_their_mean_size": 47.6}, "B2GP-PLYP-D3(BJ) against ωB97M-V": {"on_each_member's_sign": {"agree": 3, "disagree": 0}, "on_each_pair's_order": {"agree": 2, "disagree": 0, "too_close_to_tell": 1}, "mean_difference": -0.07, "mean_absolute_difference_as_percent_of_the_mean_size": 0.7, "mean_absolute_difference_in_changes_between_members_as_percent_of_their_mean_size": 19.0}, "CCSD(T) against ωB97M-V": {"on_each_member's_sign": {"agree": 3, "disagree": 0}, "on_each_pair's_order": {"agree": 2, "disagree": 0, "too_close_to_tell": 1}, "mean_difference": 0.0633, "mean_absolute_difference_as_percent_of_the_mean_size": 0.6, "mean_absolute_difference_in_changes_between_members_as_percent_of_their_mean_size": 19.0}}}, {"quantity": "the threshold at 0 K of dissociative attachment, with the electron on what remains, in eV", "methods_and_checks": ["A threshold is the least energy that an electron has to bring for the parts at rest, with no barrier or resonance calculated, and a negative one means that the step gives out energy. Single points in PySCF, in a triple-zeta basis with diffuse functions (quadruple zeta for CCSD(T)), on ωB97X-D3(BJ) structures, with a shared spin–orbit shift and, unless the value is vertical, zero-point energy. A member may never have been made. Each ion has the lowest form that any start reached. Other isomers weren't searched for, and may lie lower. Thresholds of attachment aren't checked against measurements."], "members": [{"member": "e⁻ + SiMe2(OH)2 → SiMe(OH)2⁻ + CH3", "ωB97M-V": 2.99, "PBE0-D3(BJ)": 2.98, "r²SCAN-D4": 2.87, "B2GP-PLYP-D3(BJ)": 2.99, "CCSD(T)": 2.96}, {"member": "e⁻ + GeMe2(OH)2 → GeMe(OH)2⁻ + CH3", "ωB97M-V": 1.53, "PBE0-D3(BJ)": 1.59, "r²SCAN-D4": 1.4, "B2GP-PLYP-D3(BJ)": 1.58, "CCSD(T)": 1.6}, {"member": "e⁻ + SnMe2(OH)2 → SnMe(OH)2⁻ + CH3", "ωB97M-V": 0.62, "PBE0-D3(BJ)": 0.63, "r²SCAN-D4": 0.42, "B2GP-PLYP-D3(BJ)": 0.55, "CCSD(T)": 0.61}], "agreement": {"margin": 0.05, "all methods": {"on_each_member's_sign": {"agree": 3, "disagree": 0}, "on_each_pair's_order": {"agree": 3, "disagree": 0}}, "PBE0-D3(BJ) against ωB97M-V": {"on_each_member's_sign": {"agree": 3, "disagree": 0}, "on_each_pair's_order": {"agree": 3, "disagree": 0}, "mean_difference": 0.02, "mean_absolute_difference_as_percent_of_the_mean_size": 1.6, "mean_absolute_difference_in_changes_between_members_as_percent_of_their_mean_size": 3.0}, "r²SCAN-D4 against ωB97M-V": {"on_each_member's_sign": {"agree": 3, "disagree": 0}, "on_each_pair's_order": {"agree": 3, "disagree": 0}, "mean_difference": -0.15, "mean_absolute_difference_as_percent_of_the_mean_size": 8.8, "mean_absolute_difference_in_changes_between_members_as_percent_of_their_mean_size": 3.4}, "B2GP-PLYP-D3(BJ) against ωB97M-V": {"on_each_member's_sign": {"agree": 3, "disagree": 0}, "on_each_pair's_order": {"agree": 3, "disagree": 0}, "mean_difference": -0.00667, "mean_absolute_difference_as_percent_of_the_mean_size": 2.3, "mean_absolute_difference_in_changes_between_members_as_percent_of_their_mean_size": 5.1}, "CCSD(T) against ωB97M-V": {"on_each_member's_sign": {"agree": 3, "disagree": 0}, "on_each_pair's_order": {"agree": 3, "disagree": 0}, "mean_difference": 0.01, "mean_absolute_difference_as_percent_of_the_mean_size": 2.1, "mean_absolute_difference_in_changes_between_members_as_percent_of_their_mean_size": 4.2}}}]}